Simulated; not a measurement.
{"formula": "Y3Mg3RhGa2", "space_group": "P-62m", "property": "Bader charges", "method": {"name": "r²SCAN, with Bader's analysis of the density", "program": "our DFT code", "known_error": "In our tests on over 100 crystals, our DFT code's and VASP's mean charges of an element differed by 0.01 e in the median, and by about 0.3 e at most, in perchlorates, where our DFT code's match a calculation with all the electrons."}, "notes": ["A Bader charge is not an oxidation state: in a salt it's usually smaller, and in an alloy it also counts how the atoms share the space.", "Our own script averages the atoms' charges, and gives any maximum of the density on a bond between two like atoms of a non-metal or metalloid to those atoms.", "Electrons between the atoms, as in an electride, count as an atom's unless the density has a maximum there."], "structure": {"cell": {"a": 7.285, "c": 4.306}, "sites": [["Y", "3f", 0.4086, 0, 0], ["Mg", "3g", 0.7625, 0, 0.5], ["Rh", "1a", 0, 0, 0], ["Ga", "2d", "1/3", "2/3", 0.5]], "relaxed_in": "r²SCAN", "starting_structure": "a calculated one from the Open Quantum Materials Database"}, "values": {"mean_charges_e": {"Y": 1.53, "Mg": 1.38, "Rh": -3.61, "Ga": -2.56}, "mean_basin_volumes_Å3": {"Y": 17.9, "Mg": 7.8, "Rh": 44.7, "Ga": 38.1}}, "ground_state": {"method": "r²SCAN", "program": "our DFT code", "energy_above_hull_meV_per_atom": 26, "magnetic_order": "none"}, "run_times": {"this_property": ["Our DFT code, r²SCAN single point with Bader charges (9 atoms, 588 k-points): 25 s on 4 vCPUs (AMD EPYC)."]}}